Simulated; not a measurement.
{"formula": "SrNH", "space_group": "Pnma", "property": "electric field gradients and quadrupole couplings", "method": {"name": "r²SCAN", "program": "dft", "known_error": "In our tests on 74 crystals, 83 quadrupole couplings of various elements lay typically 10% from the measured ones, and within 25% four times in five, though small ones can be far off."}, "notes": ["The gradients are for atoms at rest. Vzz is the tensor's principal value of largest size. A coupling is the size of eQVzz/h, for the isotope's tabulated quadrupole moment Q (Stone, IAEA, INDC(NDS)-0833, 2021).", "Our tests had no ²H, and no ¹⁴N in a molecule. Where water or a CH₃, NH₃ or NH₄ group turns, a measured coupling is an average, and can be far smaller.", "The remaining notes are on the crystal's structure and ground state.", "The gap in r²SCAN is typically 20 to 30% too narrow, by our tests."], "caution": "The crystal's structure or ground state is in some doubt; see the notes after the results.", "values": {"sites": {"Sr": {"Vzz_1e21_V_per_m2": 4.79, "asymmetry": 0.13, "isotope": "87Sr", "quadrupole_coupling_size_MHz": 35.3, "highest_NQR_line_MHz": 5.88}, "N": {"Vzz_1e21_V_per_m2": 6.37, "asymmetry": 0.0, "Vzz_axis": "towards a neighbouring H", "isotope": "14N", "quadrupole_coupling_size_MHz": 3.15, "highest_NQR_line_MHz": 2.36}, "H": {"Vzz_1e21_V_per_m2": 3.78, "asymmetry": 0.03, "isotope": "2H", "quadrupole_coupling_size_MHz": 0.261, "highest_NQR_line_MHz": 0.198}}}, "structure": {"cell": {"a": 7.535, "b": 3.945, "c": 5.6}, "sites": [["Sr", "4c", 0.1472, 0.25, 0.1918], ["N", "4c", 0.1156, 0.25, 0.7371], ["H", "4c", 0.018, 0.25, 0.6084]], "relaxed_in": "r²SCAN", "starting_structure": "a calculated one from the Materials Project"}, "ground_state": {"method": "r²SCAN", "program": "dft", "energy_above_hull_meV_per_atom": 0, "magnetic_order": "none"}, "notes_on_the_results": {"notes": ["Among the atoms of N, Vzz lies along 2 different directions.", "By Löwdin's projections, N's p orbital along the axis of Vzz holds 1.23 electrons, and the two across it 1.55 each on average. These counts move charge from anions to cations, so they compare only between sites with like neighbours, and to about 0.03 electron. In our tests such counts followed large changes of a gradient, but not always those of about 10%.", "The remaining notes are on the crystal's structure and ground state.", "Learned potentials relaxed some other structures of this formula and put them higher, and DFT didn't calculate them, so one may still be lower."]}, "run_times": {"this_property": ["r²SCAN single point with electric field gradients (12 atoms, 240 k-points): 9 s on 4 vCPUs (AMD EPYC).", "r²SCAN single point (12 atoms, 240 k-points): 9 s on 4 vCPUs (AMD EPYC).", "Together these used 72 vCPU-seconds."]}}